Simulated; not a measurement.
{"formula": "Cs2OsBr5Cl", "space_group": "I4mm", "property": "refractive index and optical absorption", "method": {"name": "r²SCAN+rVV10 by independent particles, moved to HSE06's gap, without excitons, local fields, phonons or spin–orbit coupling", "program": "dft", "known_error": "In our test on PbTe, whose gap spin–orbit coupling nearly closes, this method falsely made it a solar cell of 28% efficiency."}, "notes": ["Spin–orbit coupling, which is left out, may change the gap and this spectrum.", "The onsets share the error of HSE06's gap. In our one test on a magnet of a 4d or 5d metal HSE06's gap was about 2 eV wider than the measured one, and in 44 magnetic insulators of 3d metals it missed by 0.7 eV on average.", "The remaining notes are on the crystal's structure and ground state.", "The ground state's two gaps alone don't show whether spin–orbit coupling has inverted the bands.", "Without a U, the gap in r²SCAN+rVV10 of a compound with moments on an open d shell can be several times too narrow.", "With spin–orbit coupling a gap in r²SCAN+rVV10 is usually too narrow, unless the bands are inverted, so it needn't be nearer the real one than the gap without.", "The magnetic orders were compared without spin–orbit coupling, which is strong on Os, and can change which is lowest.", "r²SCAN+rVV10 can choose the wrong magnetic order, or give one to a crystal that really has none."], "caution": "Some of these results are doubtful; see the notes after them.", "structure": {"cell": {"a": 7.55, "c": 10.267}, "sites": [["Cs", "4b", 0, 0.5, 0], ["Os", "2a", 0, 0, 0.2504], ["Br", "2a", 0, 0, 0.01], ["Br", "8c", 0.2355, 0.2355, 0.2501], ["Cl", "2a", 0, 0, 0.4764]], "relaxed_in": "r²SCAN+rVV10", "starting_structure": "a calculated one from the Alexandria database"}, "values": {"refractive_index_at_long_wavelengths": 2.0, "electronic_permittivity": 3.99, "refractive_index_at_589_nm": 2.14, "refractive_index_at_589_nm_by_polarisation": {"across c": 2.1, "along c": 2.21}, "birefringence_at_long_wavelengths": 0.039, "birefringence_at_589_nm": 0.11, "abbe_number": null, "onset_of_direct_absorption_at_1_per_μm_eV": 2.67, "onset_above_band_gap_eV": 1.22, "onset_of_direct_absorption_at_10_per_μm_eV": 2.7, "direct_absorption_at_589_nm_per_μm": 0.51, "efficiency_of_an_ideal_solar_cell_0.5_μm_thick_by_direct_absorption_percent": 7.1}, "ground_state": {"method": "r²SCAN+rVV10", "program": "dft", "energy_above_hull_meV_per_atom": 1, "magnetic_order": "antiferromagnetic"}, "notes_on_the_results": {"notes": ["Spin–orbit coupling takes much of r²SCAN+rVV10's gap, so this spectrum, which lacks it, may be far from the real one.", "Every transition is moved up by 1.11 eV, which makes the least direct gap 1.48 eV, as in HSE06. The band gap in HSE06 is 1.44 eV, and without phonons nothing is absorbed between the two.", "The transition across r²SCAN+rVV10's least direct gap is forbidden or nearly so: its Kane energy 2|p|²/m is under 0.01 eV. No transition at that point up to 3.0 eV higher has a mean Kane energy of 1 eV.", "Direct absorption that is under 1 per μm, but can still matter in a thick piece, begins at the least direct gap of 1.48 eV.", "Some polarisation reaches 1 per μm at 2.11 eV, but from 2.19 to 2.66 eV none does, and only at 2.67 eV do they all. By axis, it is first reached at 2.67 eV across c and 2.11 eV along c. In between, the strongest absorption falls back to 0.00 per μm, at 2.56 eV.", "Up to 8 eV, the mean ε₂, smoothed by 0.1 eV, has peaks of 1.9 at 2.8 eV, 2.6 at 3.7 eV, 2.9 at 5.5 eV and 3.2 at 7.3 eV.", "Light of 589 nm lies above the direct gap, so the index there is the real part of a complex one, which we haven't tested and which can change fast with the wavelength. The mean index rises by 0.2105 from 656 to 486 nm, for an Abbe number of 5.4, which doesn't count, since the crystal absorbs at or near those wavelengths.", "Sunlight (AM1.5G) offers 31.1 mA/cm² above the band gap of 1.44 eV, of which a film 500 nm thick on a mirror, with no reflection at its front, absorbs 7.0. With only the radiative loss of a perfect absorber with that gap, a film's efficiency would be 7.1%. That is as uncertain as the absorption near the edge.", "The shift exceeds the gap that it corrects, so the strength of the absorption near the edge is uncertain. Where that absorption is strong, the index is uncertain too, even at long wavelengths. In a magnet one shift for all transitions is crude, and those within an ion's own shell, which colour many such crystals, are missing. If p, d or f levels of Os form a band edge, spin–orbit coupling mixes them, which can brighten a weak or forbidden transition, though not one that parity forbids, and can shrink the spread between polarisations.", "A weaker band lies below the main absorption, and the onset at 1 per μm may be either's.", "The remaining notes are on the crystal's structure and ground state.", "By the formula's charges, its Os has four 5d electrons, and in an octahedron spin–orbit coupling usually leaves such an ion with no moment (J = 0). So the real crystal may well have no moments on Os, and no order of them. In our tests K₂OsBr₆ and Ba₂YIrO₆ kept their moments even with the coupling, though both are really non-magnetic (Warzanowski et al., doi:10.1103/PhysRevB.108.125120, 2023; and Hammerath et al., arXiv:1707.06027, 2017)."]}, "run_times": {"this_property": ["HSE06 single point with band energies (18 atoms, 18 k-points, bands at 4 k-points, spin-polarised): 78 s on 16 vCPUs (Intel Xeon).", "r²SCAN+rVV10 single point with independent-particle optics (18 atoms, 64 k-points, 187 bands, k·p interpolation between the k-points, spin-polarised): 2.4 min on 16 vCPUs (Intel Xeon).", "r²SCAN+rVV10 single point with independent-particle optics (18 atoms, 64 k-points, 1 k-point for the optics, 34 empty bands, spin-polarised): 38 s on 16 vCPUs (Intel Xeon).", "Together these used 70 vCPU-minutes."]}}